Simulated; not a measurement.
{"formula": "MoOF", "space_group": "P3m1", "property": "Bader charges", "method": {"name": "r²SCAN+U+rVV10 (U = 2.7 eV on Mo), with Bader's analysis of the density", "program": "our DFT code", "known_error": "In our tests on over 100 crystals, our DFT code's and VASP's mean charges of an element differed by 0.01 e in the median, and by about 0.3 e at most, in perchlorates, where our DFT code's match a calculation with all the electrons."}, "notes": ["A Bader charge is not an oxidation state: in a salt it's usually smaller, and in an alloy it also counts how the atoms share the space.", "Our own script averages the atoms' charges, and gives any maximum of the density on a bond between two like atoms of a non-metal or metalloid to those atoms.", "The remaining notes are on the crystal's structure and ground state.", "In r²SCAN+U, our DFT code puts Mo₂O₃, of which our lists have no measured sample, 0.2 eV per Mo below a mixture of Mo and MoO₂, with the metal at its fitted energy. VASP, whose U acts on other orbitals, puts it 0.1 eV above. So the energy of a reaction in which trivalent Mo changes its valence is unsure by a few tenths of an eV per Mo, which can bear on the energy above the hull.", "r²SCAN+U+rVV10 can choose the wrong magnetic order, or give one to a crystal that really has none."], "caution": "The crystal's structure or ground state is in some doubt; see the notes after the results.", "structure": {"cell": {"a": 3.326, "c": 3.976}, "sites": [["Mo", "1a", 0, 0, 0], ["O", "1b", "1/3", "2/3", 0.1972], ["F", "1c", "2/3", "1/3", 0.7397]], "relaxed_in": "r²SCAN+U+rVV10 (U = 2.7 eV on Mo)", "starting_structure": "a calculated one from the Alexandria database"}, "values": {"mean_charges_e": {"Mo": 1.99, "O": -1.21, "F": -0.77}, "mean_basin_volumes_Å3": {"Mo": 13.8, "O": 12.8, "F": 11.5}}, "ground_state": {"method": "r²SCAN+U+rVV10", "program": "our DFT code", "energy_above_hull_meV_per_atom": 191, "magnetic_order": "antiferromagnetic"}, "notes_on_the_results": {"notes": ["The remaining notes are on the crystal's structure and ground state.", "Another structure of this formula, one built by analogy with a form of CrOF, in space group P2_1/c, lies 119 meV per atom below the crystal.", "A U works against bonds between atoms of Mo or W, and favours moments in their place. In this crystal, atoms of Mo or W have moments, and their polyhedra share edges or faces. Not all such neighbours really bond. But if these do, their moments, their couplings and the gap may be false, and a form with shorter bonds may be more stable. An oxide may also seem much more stable than it is: of 36 with such moments, the U lowered the energy above the hull in 28, and by over 100 meV per atom in 11.", "The gap in r²SCAN+U+rVV10 may be too narrow, but a U on Mo or W can also open a gap in a crystal that is really a metal."]}, "run_times": {"this_property": ["Our DFT code, r²SCAN+U+rVV10 single point with Bader charges (6 atoms, 576 k-points, spin-polarised): 20 s on 4 vCPUs (AMD EPYC)."]}}